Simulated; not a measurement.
{"formula": "NaMn2Sb3O6", "space_group": "C2/m", "property": "relaxed structure and formation energy", "method": {"name": "r²SCAN+U (U = 1.7 eV on Mn)", "program": "dft", "known_error": "On oxides and halides with a U in our tests, it missed measured formation enthalpies by 0.03 eV per atom and volumes by 1% on average. Its competing phases and elements may have used any of our builds. Put on one zero, their energies agreed within 0.13 meV per atom in nine of ten, but about one magnetic run in fifty ended in another state."}, "notes": ["A learned potential took the relaxation's first steps, and DFT finished it. No distortion of lower symmetry was looked for, except any that an order of spins or orbitals brings, so the crystal may be unstable against one.", "The values with spin–orbit coupling rest on a further run, with no atom moved and the spins started along c. All the others leave it out.", "The hull is built from a list of measured and predicted phases of these elements, in the same method. Most of those were relaxed by a learned potential and then loosely by DFT, which in a few left the potential's cell as it was.", "The energies of the metals with a U, and of O₂, F₂ and Cl₂, each have a shift that is fitted to measured formation enthalpies.", "A label such as Sb1 counts that element's sites, in the structure's order.", "The formation energy is relative to bcc Na, Mn's fitted energy, rhombohedral Sb and O₂'s fitted energy.", "Our list of phases has no other structure of this formula, so none was compared.", "r²SCAN+U can choose the wrong magnetic order, or give one to a crystal that really has none."], "caution": "Some of these results are doubtful; see the notes after them.", "values": {"formation_energy_eV_per_atom": -1.328, "energy_above_hull_meV_per_atom": 340, "band_gap_eV": 0.0, "states_at_fermi_level_per_eV_per_atom": 0.07, "unenhanced_sommerfeld_coefficient_mJ_per_K2_per_mol_of_atoms": 0.16, "density_g_per_cm3": 5.79, "volume_Å3_per_atom": 14.2, "magnetic_order": "antiferromagnetic", "kind_of_order_is_decided_in_this_method": true, "net_moment_μB_per_formula_unit": 0.0, "formation_energy_with_spin_orbit_eV_per_atom": -1.321, "band_gap_with_spin_orbit_eV": 0.0, "states_at_fermi_level_with_spin_orbit_per_eV_per_atom": 0.07, "dimensions_of_bonding": 3, "is_polar": false, "nearest_neighbours_Å": {"Sb–O": 2.13, "Mn–O": 2.15, "Na–O": 2.42}, "neighbours": {"Na": "4 O at 2.42 Å [NaO₄ square]", "Mn": "6 O (2 at 2.15, 2 at 2.24 and 2 at 2.32 Å) [MnO₆ octahedron, angles 82 to 99°]", "Sb1": "6 O (2 at 2.22 and 4 at 2.35 Å) [SbO₆ octahedron, angles 82 to 98°]", "Sb2": "4 O (2 at 2.13 and 2 at 2.72 Å, the nearest two 109° apart), 1 Na at 2.92 Å and 2 Sb at 3.09 Å", "O1": "2 Mn at 2.15 Å and 3 Sb (1 at 2.22 and 2 at 2.72 Å)", "O2": "2 Sb at 2.13 and 2.35 Å, 2 Mn at 2.24 and 2.32 Å and 1 Na at 2.42 Å"}, "shortest_distances_of_other_pairs_Å": {"Mn–Mn": 3.11, "Mn–Sb": 3.21, "Na–Mn": 3.8}, "lowest_mixture_of_other_formulas": [{"formula": "MnSb2O4", "space_group": "P4_2/mbc", "share_of_atoms": 0.486, "formation_energy_eV_per_atom": -1.671, "structure_is_from": "the Materials Project"}, {"formula": "Na3Mn2SbO6", "space_group": "C2/m", "share_of_atoms": 0.333, "formation_energy_eV_per_atom": -1.966, "structure_is_from": "the Materials Project"}, {"formula": "Mn3O4", "space_group": "I4_1/amd", "share_of_atoms": 0.097, "formation_energy_eV_per_atom": -2.061}, {"formula": "Sb", "share_of_atoms": 0.083}], "energy_above_that_mixture_meV_per_atom": 340}, "structure": {"cell": {"a": 5.871, "b": 9.777, "c": 6.36, "beta": 110.96}, "sites": [["Na", "2a", 0, 0, 0], ["Mn", "4h", 0, 0.3411, 0.5], ["Sb", "2c", 0, 0, 0.5], ["Sb", "4g", 0, 0.2987, 0], ["O", "4i", 0.3999, 0, 0.6847], ["O", "8j", 0.1015, 0.1721, 0.292]], "relaxed_in": "r²SCAN+U (U = 1.7 eV on Mn)", "before_relaxation": {"source": "a calculated one from the Open Quantum Materials Database", "space_group": "C2/m", "cell": {"a": 5.799, "b": 9.683, "c": 6.379, "beta": 112.05}, "sites": [["Na", "2a", 0, 0, 0], ["Mn", "4h", 0, 0.3376, 0.5], ["Sb", "2c", 0, 0, 0.5], ["Sb", "4g", 0, 0.3057, 0], ["O", "4i", 0.4148, 0, 0.708], ["O", "8j", 0.1001, 0.1701, 0.2972]]}}, "notes_on_the_results": {"notes": ["The states at the Fermi level are averaged over about 0.1 eV. Its bands overlap so little that this average may be what gives it most of them, so they and the Sommerfeld coefficient are only rough.", "Through its 4 O, Na shares edges with 4 Sb, and corners with 8 Mn. Through its 6 O, Mn shares edges with 3 Mn and 5 Sb, and corners with 4 Na and 4 Sb. Through its 6 O, Sb1 shares edges with 2 Na and 6 Mn, and corners with 8 Sb (Sb–O–Sb 107 to 149°). Through its 4 O, Sb2 shares edges with 1 Na, 2 Mn and 1 Sb, and corners with 4 Mn and 4 Sb (Sb–O–Sb 107 to 149°).", "Occupations of the d shells' natural orbitals, out of 1 for each spin, with U = 1.7 eV on Mn: Mn, majority 1.00 × 2, 0.99, 0.98 × 2 and minority 0.10, 0.09, 0.03 × 3.", "The electrons with a U may settle in several states, and this is the lowest that a search found in this cell.", "It has no gap, as the valence and conduction bands overlap, by at least 0.19 eV.", "With spin–orbit coupling it has no gap, as the valence and conduction bands overlap by at least 0.18 eV. Without it there is none, as they overlap by at least 0.19 eV. The two overlaps come from different k-points, so a change in them needn't all be the coupling's.", "The crystal comes out as a metal with its U, which suits insulators: a U favours moments, and an order of charges or orbitals that would open a gap can be missed."]}, "run_times": {"relaxation_and_ground_state": ["The learned potential PET-OMat, first guess at the structure, which DFT may not use (12 atoms): 11 s on 4 vCPUs (Intel Xeon).", "r²SCAN+U single point, 8 runs (spin-polarised): from 6 s (12 atoms, 63 k-points) to 12 s (12 atoms, 5×5×5 k-mesh, light settings) on 4 vCPUs (AMD EPYC), summing to 65 s.", "r²SCAN+U single point, 16 runs (spin-polarised): from 5 s (12 atoms, 144 k-points, light settings) to 25 s (24 atoms, 90 k-points, light settings) on 16 vCPUs, summing to 3.3 min.", "r²SCAN+U search for the lowest filling of the orbitals, 2 runs (spin-polarised, light settings): 7 s (24 atoms, 12 k-points) and 12 s (12 atoms, 3×3×3 k-mesh) on 4 vCPUs (AMD EPYC).", "r²SCAN+U relaxation, 2 runs (spin-polarised): 18 s (12 atoms, 240 k-points, 8 steps) and 84 s (24 atoms, 288 k-points, 6 steps) on 16 vCPUs.", "r²SCAN+U single point with band energies, 3 runs (24 atoms, 288 k-points, spin-polarised): from 20 s (bands at 27 k-points) to 2.1 min (bands at 32 k-points) on 16 vCPUs, summing to 3.1 min.", "r²SCAN+U single point with density of states (24 atoms, 75 k-points, 600-point k-mesh for the density of states, spin-polarised): 93 s on 16 vCPUs (Intel Xeon).", "r²SCAN+U+SOC single point with density of states (24 atoms, 75 k-points, 600-point k-mesh for the density of states): 94 s on 16 vCPUs (AMD EPYC).", "r²SCAN+U+SOC single point with band energies (24 atoms, 75 k-points, bands at 12 k-points): 64 s on 16 vCPUs (Intel Xeon).", "Together these used 3.4 vCPU-hours."]}}